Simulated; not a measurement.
{"formula": "Ag2Sn3Te4", "space_group": "C2/m", "property": "band gap", "method": {"name": "HSE06, without phonons or spin–orbit coupling, but for the values that name the coupling", "program": "dft", "known_error": "In our tests on 80 compounds of Cu or Ag, HSE06 missed the measured gap by 0.35 eV on average, and was usually too narrow."}, "notes": ["The change that spin–orbit coupling makes to the gap is from HSE06 made self-consistent with it.", "Coordinates of k are in the reciprocal axes of the conventional cell."], "values": {"band_gap_eV": 0.4, "gap_type": "indirect", "valence_top_at": "zone-boundary point k = (1, 0, −0.5)", "conduction_bottom_at": "zone-boundary point k = (0, 0, 0.5)", "least_direct_gap_eV": 0.7, "least_direct_gap_at": "zone-boundary point k = (1, 0, −0.5)", "band_gap_with_spin_orbit_eV": 0.32, "least_direct_gap_with_spin_orbit_eV": 0.63}, "structure": {"cell": {"a": 14.663, "b": 4.528, "c": 9.91, "beta": 127.74}, "sites": [["Ag", "4i", 0.3107, 0, 0.6074], ["Sn", "2a", 0, 0, 0], ["Sn", "4i", 0.3753, 0, 0.2546], ["Te", "4i", 0.0629, 0, 0.3665], ["Te", "4i", 0.3181, 0, 0.9083]], "relaxed_in": "r²SCAN+rVV10", "starting_structure": "a calculated one from the Alexandria database"}, "ground_state": {"method": "r²SCAN+rVV10", "program": "dft", "energy_above_hull_meV_per_atom": 41, "band_gap_eV": 0.24, "band_gap_with_spin_orbit_eV": 0.18, "magnetic_order": "none"}, "notes_on_the_results": {"notes": ["The coupling changes the ground state's gap, and its direct gaps on average, by so little that the bands are taken not to be inverted by it."]}, "run_times": {"this_property": ["HSE06 single point with band energies, 8 runs (9 atoms): from 20 s (24 k-points, bands at 6 k-points) to 55 s (72 k-points, bands at 10 k-points) on 16 vCPUs (AMD EPYC), summing to 4.5 min.", "HSE06 single point, 3 runs (9 atoms): from 33 s (24 k-points) to 3.5 min (72 k-points) on 16 vCPUs (AMD EPYC), summing to 4.8 min.", "HSE06+SOC single point with band energies, 2 runs (9 atoms, 36 k-points): 1.9 min (bands at 2 k-points) and 4.9 min (bands at 5 k-points) on 32 vCPUs.", "Together these used 6.2 vCPU-hours."]}}